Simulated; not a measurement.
{"material": "Mg₀.₂₅Zn₀.₇₅O/ZnO on GaN(10−10)", "family": "junctions of wurtzite nitrides and oxides", "design": {"substrate": "GaN", "face": "10-10", "first": "Mg0.25Zn0.75O", "second": "ZnO"}, "junction": "Mg₀.₂₅Zn₀.₇₅O/ZnO on GaN(10−10)", "substrate": "GaN", "face": "10-10", "method": "VASP. Each layer is strained to the substrate's lattice and relaxed in r²SCAN+rVV10. Its band edges are HSE06's, plus the shift that spin–orbit coupling gives the valence edge in r²SCAN. A superlattice of the two, relaxed in r²SCAN, lines them up. An alloy's conduction edge is the centre of its lowest unfolded valley.", "check_against_measurements": {"summary": "Against ten measured wurtzite junctions, all with GaN or ZnO as one side, changes in the barrier for holes were worse than predicting none. That comes from ScAlN on GaN, which missed a second-hand value (Jin et al., 2020, as quoted by Lonergan et al., 2026) by 0.79 eV. Our DFT code gives the same barrier within 0.01, and the cause is unchecked. Scandium was left out of these rules after that was seen. The other nine missed by 0.07 on average, where their measured barriers average only 0.11 and none is over 0.25, so they miss the bar too. Of four barriers for electrons, two came out at about half the measured value, and one at over twice it. Larger barriers are unchecked, and the gaps weren't scored.", "properties": {"barrier for electrons": {"bar": "missed, with only four measured junctions against the six needed, which were 0.18 eV off on barriers that average 0.33", "least_change_taken_as_resolved": "0.35 eV"}, "barrier for holes": {"bar": "missed, with an error in a change of 0.25 eV, or 0.09 without one junction with scandium, where predicting no change has 0.17 and the bar is half of that", "least_change_taken_as_resolved": "0.35 eV"}}, "failed": {"barrier for holes, counting one junction with scandium, which was then left out of the family": "an error in a change of 0.25 eV, against a bar of 0.09 and 0.17 for predicting no change"}}, "limits": "The atoms are at rest and the interfaces abrupt. Each layer is taken as coherent and uniform, whether or not it could be grown so. This method's gaps are mostly too small, by up to about 0.3 eV in cubic III–V compounds, 0.5 in cubic II–VI ones and 0.9 in ZnO, so it can close a narrow gap that is really open. An alloy's small cell can split its top valence bands without any strain, which lifts its valence edge. The small cell also mixes the valleys, so the conduction edge can lie 0.3 eV above the cell's lowest level, and is then uncertain by about 0.1.", "definition": "A barrier is the step in energy that a carrier meets in passing from the first layer into the second, as the mean of the superlattice's two interfaces. For electrons it is the second layer's conduction edge less the first's, and for holes the first layer's valence edge less the second's.", "barriers_eV": {"HSE06": {"electrons": -0.318, "holes": -0.238}, "HSE06 with spin–orbit coupling": {"electrons": -0.318, "holes": -0.237}}, "alignment_as_calculated": "of type I, with both carriers in the second layer, though its smaller barrier is near enough to zero for the method's error to change the type", "first_layer": {"material": "Mg0.25Zn0.75O", "cell": "one special quasirandom structure of 32 atoms", "unstrained_a_by_Vegards_law_A": 3.23, "mean_strain_in_plane_percent": -1.02, "strain_along_growth_axis_percent": 1.26, "mean_tensile_stress_in_plane_GPa": -1.5, "mean_bond_lengths_A": {"Mg–O": 1.955, "Zn–O": 1.969}, "band_gap_eV": {"HSE06": 3.037, "HSE06 with spin–orbit coupling": 3.029}, "HSE06_valleys_above_conduction_edge_eV": {"Γ": [0.0], "U": [4.52, 4.59, 4.55], "M": [5.1, 5.27, 5.13], "K": [6.23]}, "r2SCAN_splitting_of_top_two_valence_bands_by_strain_and_the_cells_low_symmetry_eV": 0.073, "structure_before_relaxing": {"cell_A": [[10.362, 0.0, 0.0], [0.0, 6.364, 0.0], [0.0, -3.182, 5.629]], "symbols": ["Mg", "O", "Zn", "O", "Zn", "O", "Mg", "O", "Zn", "O", "Zn", "O", "Zn", "O", "Zn", "O", "Zn", "O", "Zn", "O", "Zn", "O", "Zn", "O", "Mg", "O", "Zn", "O", "Mg", "O", "Zn", "O"], "positions_A": [[1.295, 0.0, 1.876], [3.238, 0.0, 1.876], [3.886, 1.591, 0.938], [0.648, 1.591, 0.938], [1.295, -1.591, 4.691], [3.238, -1.591, 4.691], [3.886, 0.0, 3.753], [0.648, 0.0, 3.753], [1.295, 3.182, 1.876], [3.238, 3.182, 1.876], [3.886, 4.773, 0.938], [0.648, 4.773, 0.938], [1.295, 1.591, 4.691], [3.238, 1.591, 4.691], [3.886, 3.182, 3.753], [0.648, 3.182, 3.753], [6.476, 0.0, 1.876], [8.419, 0.0, 1.876], [9.067, 1.591, 0.938], [5.829, 1.591, 0.938], [6.476, -1.591, 4.691], [8.419, -1.591, 4.691], [9.067, 0.0, 3.753], [5.829, 0.0, 3.753], [6.476, 3.182, 1.876], [8.419, 3.182, 1.876], [9.067, 4.773, 0.938], [5.829, 4.773, 0.938], [6.476, 1.591, 4.691], [8.419, 1.591, 4.691], [9.067, 3.182, 3.753], [5.829, 3.182, 3.753]]}, "structure_after_relaxing": {"cell_A": [[10.362, 0.0, 0.0], [0.0, 6.364, 0.0], [0.0, -3.182, 5.665]], "symbols": ["Mg", "O", "Zn", "O", "Zn", "O", "Mg", "O", "Zn", "O", "Zn", "O", "Zn", "O", "Zn", "O", "Zn", "O", "Zn", "O", "Zn", "O", "Zn", "O", "Mg", "O", "Zn", "O", "Mg", "O", "Zn", "O"], "positions_A": [[1.268, 0.003, 1.884], [3.229, 0.0, 1.921], [3.873, 1.57, 0.934], [0.661, 1.59, 0.929], [1.277, -1.586, 4.734], [3.254, -1.583, 4.737], [3.874, -0.006, 3.767], [0.677, 0.003, 3.747], [1.29, 3.184, 1.885], [3.268, 3.181, 1.906], [3.877, 4.794, 0.941], [0.665, 4.779, 0.928], [1.287, 1.589, 4.734], [3.266, 1.578, 4.737], [3.87, 3.183, 3.783], [0.668, 3.182, 3.755], [6.464, -0.007, 1.899], [8.447, -0.003, 1.91], [9.049, 1.601, 0.937], [5.849, 1.594, 0.93], [6.453, -1.592, 4.72], [8.433, -1.594, 4.737], [9.064, 0.002, 3.781], [5.833, 0.013, 3.764], [6.441, 3.188, 1.896], [8.406, 3.182, 1.908], [9.056, 4.76, 0.932], [5.852, 4.769, 0.92], [6.456, 1.598, 4.726], [8.418, 1.591, 4.738], [9.058, 3.176, 3.763], [5.847, 3.174, 3.754]]}}, "second_layer": {"material": "ZnO", "cell": "four atoms", "unstrained_a_by_Vegards_law_A": 3.228, "mean_strain_in_plane_percent": -1.03, "strain_along_growth_axis_percent": 1.32, "mean_tensile_stress_in_plane_GPa": -1.8, "mean_bond_lengths_A": {"Zn–O": 1.965}, "band_gap_eV": {"HSE06": 2.481, "HSE06 with spin–orbit coupling": 2.475}, "HSE06_valleys_above_conduction_edge_eV": {"Γ": [0.0], "U": [4.81, 4.86, 4.81], "M": [5.31, 5.43, 5.31], "K": [6.89]}, "r2SCAN_splitting_of_top_two_valence_bands_eV": 0.074, "structure_before_relaxing": {"cell_A": [[5.181, 0.0, 0.0], [0.0, 3.182, 0.0], [0.0, -1.591, 2.813]], "symbols": ["Zn", "O", "Zn", "O"], "positions_A": [[1.295, 0.0, 1.875], [3.238, 0.0, 1.875], [3.886, 1.591, 0.938], [0.648, 1.591, 0.938]]}, "structure_after_relaxing": {"cell_A": [[5.181, 0.0, 0.0], [0.0, 3.182, 0.0], [0.0, -1.591, 2.832]], "symbols": ["Zn", "O", "Zn", "O"], "positions_A": [[1.282, 0.001, 1.894], [3.251, -0.001, 1.909], [3.872, 1.59, 0.938], [0.661, 1.592, 0.923]]}}, "superlattice_before_relaxing": {"cell_A": [[10.362, 0.0, 0.0], [0.0, 6.364, 0.0], [0.0, 0.0, 22.66]], "symbols": ["Mg", "O", "Zn", "O", "Zn", "O", "Mg", "O", "Zn", "O", "Zn", "O", "Zn", "O", "Zn", "O", "Zn", "O", "Zn", "O", "Zn", "O", "Zn", "O", "Mg", "O", "Zn", "O", "Mg", "O", "Zn", "O", "Mg", "O", "Zn", "O", "Zn", "O", "Mg", "O", "Zn", "O", "Zn", "O", "Zn", "O", "Zn", "O", "Zn", "O", "Zn", "O", "Zn", "O", "Zn", "O", "Mg", "O", "Zn", "O", "Mg", "O", "Zn", "O", "Zn", "O", "Zn", "O", "Zn", "O", "Zn", "O", "Zn", "O", "Zn", "O", "Zn", "O", "Zn", "O", "Zn", "O", "Zn", "O", "Zn", "O", "Zn", "O", "Zn", "O", "Zn", "O", "Zn", "O", "Zn", "O", "Zn", "O", "Zn", "O", "Zn", "O", "Zn", "O", "Zn", "O", "Zn", "O", "Zn", "O", "Zn", "O", "Zn", "O", "Zn", "O", "Zn", "O", "Zn", "O", "Zn", "O", "Zn", "O", "Zn", "O", "Zn", "O"], "positions_A": [[1.268, 0.003, 1.884], [3.229, 0.0, 1.921], [3.873, 1.57, 0.934], [0.661, 1.59, 0.929], [1.277, 4.778, 4.734], [3.254, 4.781, 4.737], [3.874, 6.358, 3.767], [0.677, 0.003, 3.747], [1.29, 3.184, 1.885], [3.268, 3.181, 1.906], [3.877, 4.794, 0.941], [0.665, 4.779, 0.928], [1.287, 1.589, 4.734], [3.266, 1.578, 4.737], [3.87, 3.183, 3.783], [0.668, 3.182, 3.755], [6.464, 6.357, 1.899], [8.447, 6.361, 1.91], [9.049, 1.601, 0.937], [5.849, 1.594, 0.93], [6.453, 4.772, 4.72], [8.433, 4.77, 4.737], [9.064, 0.002, 3.781], [5.833, 0.013, 3.764], [6.441, 3.188, 1.896], [8.406, 3.182, 1.908], [9.056, 4.76, 0.932], [5.852, 4.769, 0.92], [6.456, 1.598, 4.726], [8.418, 1.591, 4.738], [9.058, 3.176, 3.763], [5.847, 3.174, 3.754], [1.268, 3.185, 7.549], [3.229, 3.182, 7.586], [3.873, 4.752, 6.599], [0.661, 4.772, 6.594], [1.277, 1.596, 10.399], [3.254, 1.599, 10.402], [3.874, 3.176, 9.432], [0.677, 3.185, 9.412], [1.29, 0.002, 7.55], [3.268, 6.363, 7.571], [3.877, 1.612, 6.606], [0.665, 1.597, 6.593], [1.287, 4.771, 10.399], [3.266, 4.76, 10.402], [3.87, 0.001, 9.448], [0.668, 6.364, 9.42], [6.464, 3.175, 7.564], [8.447, 3.179, 7.575], [9.049, 4.783, 6.602], [5.849, 4.776, 6.595], [6.453, 1.59, 10.385], [8.433, 1.588, 10.402], [9.064, 3.184, 9.446], [5.833, 3.195, 9.429], [6.441, 0.006, 7.561], [8.406, 6.364, 7.573], [9.056, 1.578, 6.597], [5.852, 1.587, 6.585], [6.456, 4.78, 10.391], [8.418, 4.773, 10.403], [9.058, 6.358, 9.428], [5.847, 6.356, 9.419], [1.282, 0.001, 13.224], [3.251, 6.363, 13.239], [3.872, 1.59, 12.268], [0.661, 1.592, 12.253], [1.282, 4.774, 16.057], [3.251, 4.772, 16.072], [3.872, 6.363, 15.1], [0.661, 0.001, 15.086], [1.282, 3.183, 18.889], [3.251, 3.181, 18.904], [3.872, 4.772, 17.933], [0.661, 4.774, 17.918], [1.282, 1.592, 21.722], [3.251, 1.59, 21.737], [3.872, 3.181, 20.765], [0.661, 3.183, 20.751], [1.282, 3.183, 13.224], [3.251, 3.181, 13.239], [3.872, 4.772, 12.268], [0.661, 4.774, 12.253], [1.282, 1.592, 16.057], [3.251, 1.59, 16.072], [3.872, 3.181, 15.1], [0.661, 3.183, 15.086], [1.282, 0.001, 18.889], [3.251, 6.363, 18.904], [3.872, 1.59, 17.933], [0.661, 1.592, 17.918], [1.282, 4.774, 21.722], [3.251, 4.772, 21.737], [3.872, 6.363, 20.765], [0.661, 0.001, 20.751], [6.463, 0.001, 13.224], [8.432, 6.363, 13.239], [9.054, 1.59, 12.268], [5.842, 1.592, 12.253], [6.463, 4.774, 16.057], [8.432, 4.772, 16.072], [9.054, 6.363, 15.1], [5.842, 0.001, 15.086], [6.463, 3.183, 18.889], [8.432, 3.181, 18.904], [9.054, 4.772, 17.933], [5.842, 4.774, 17.918], [6.463, 1.592, 21.722], [8.432, 1.59, 21.737], [9.054, 3.181, 20.765], [5.842, 3.183, 20.751], [6.463, 3.183, 13.224], [8.432, 3.181, 13.239], [9.054, 4.772, 12.268], [5.842, 4.774, 12.253], [6.463, 1.592, 16.057], [8.432, 1.59, 16.072], [9.054, 3.181, 15.1], [5.842, 3.183, 15.086], [6.463, 0.001, 18.889], [8.432, 6.363, 18.904], [9.054, 1.59, 17.933], [5.842, 1.592, 17.918], [6.463, 4.774, 21.722], [8.432, 4.772, 21.737], [9.054, 6.363, 20.765], [5.842, 0.001, 20.751]]}, "superlattice_after_relaxing": {"cell_A": [[10.362, 0.0, 0.0], [0.0, 6.364, 0.0], [0.0, 0.0, 22.66]], "symbols": ["Mg", "O", "Zn", "O", "Zn", "O", "Mg", "O", "Zn", "O", "Zn", "O", "Zn", "O", "Zn", "O", "Zn", "O", "Zn", "O", "Zn", "O", "Zn", "O", "Mg", "O", "Zn", "O", "Mg", "O", "Zn", "O", "Mg", "O", "Zn", "O", "Zn", "O", "Mg", "O", "Zn", "O", "Zn", "O", "Zn", "O", "Zn", "O", "Zn", "O", "Zn", "O", "Zn", "O", "Zn", "O", "Mg", "O", "Zn", "O", "Mg", "O", "Zn", "O", "Zn", "O", "Zn", "O", "Zn", "O", "Zn", "O", "Zn", "O", "Zn", "O", "Zn", "O", "Zn", "O", "Zn", "O", "Zn", "O", "Zn", "O", "Zn", "O", "Zn", "O", "Zn", "O", "Zn", "O", "Zn", "O", "Zn", "O", "Zn", "O", "Zn", "O", "Zn", "O", "Zn", "O", "Zn", "O", "Zn", "O", "Zn", "O", "Zn", "O", "Zn", "O", "Zn", "O", "Zn", "O", "Zn", "O", "Zn", "O", "Zn", "O", "Zn", "O"], "positions_A": [[1.272, 0.004, 1.89], [3.228, 0.002, 1.92], [3.876, 1.574, 0.935], [0.665, 1.589, 0.941], [1.279, 4.779, 4.741], [3.257, 4.783, 4.732], [3.87, 6.356, 3.762], [0.681, 0.003, 3.749], [1.291, 3.186, 1.895], [3.27, 3.185, 1.905], [3.872, 4.796, 0.934], [0.666, 4.782, 0.941], [1.291, 1.588, 4.739], [3.27, 1.575, 4.73], [3.875, 3.185, 3.78], [0.669, 3.181, 3.763], [6.466, 6.368, 1.914], [8.447, 6.368, 1.908], [9.055, 1.608, 0.935], [5.849, 1.602, 0.948], [6.452, 4.774, 4.724], [8.433, 4.775, 4.73], [9.067, 0.009, 3.776], [5.826, 0.02, 3.775], [6.447, 3.193, 1.9], [8.405, 3.185, 1.907], [9.056, 4.763, 0.935], [5.845, 4.777, 0.944], [6.454, 1.602, 4.734], [8.412, 1.593, 4.734], [9.057, 3.177, 3.76], [5.854, 3.174, 3.755], [1.272, 3.181, 7.551], [3.228, 3.179, 7.578], [3.877, 4.749, 6.593], [0.665, 4.766, 6.601], [1.283, 1.588, 10.402], [3.258, 1.597, 10.39], [3.869, 3.17, 9.419], [0.686, 3.181, 9.412], [1.295, -0.0, 7.553], [3.274, 6.361, 7.565], [3.881, 1.61, 6.598], [0.669, 1.597, 6.598], [1.294, 4.771, 10.4], [3.272, 4.752, 10.39], [3.877, -0.003, 9.443], [0.669, 6.359, 9.42], [6.466, 3.173, 7.568], [8.449, 3.18, 7.566], [9.052, 4.785, 6.593], [5.854, 4.778, 6.601], [6.455, 1.589, 10.374], [8.434, 1.588, 10.388], [9.072, 3.186, 9.435], [5.825, 3.195, 9.428], [6.444, 0.005, 7.565], [8.405, 6.364, 7.564], [9.058, 1.577, 6.589], [5.857, 1.583, 6.589], [6.459, 4.768, 10.395], [8.415, 4.77, 10.392], [9.058, 6.355, 9.418], [5.855, 6.344, 9.421], [1.279, -0.002, 13.234], [3.25, 6.361, 13.229], [3.872, 1.584, 12.253], [0.658, 1.588, 12.26], [1.28, 4.773, 16.068], [3.251, 4.771, 16.062], [3.871, 6.363, 15.09], [0.66, -0.0, 15.095], [1.28, 3.183, 18.901], [3.251, 3.182, 18.899], [3.87, 4.772, 17.924], [0.66, 4.774, 17.929], [1.276, 1.599, 21.738], [3.25, 1.592, 21.735], [3.871, 3.184, 20.762], [0.657, 3.184, 20.761], [1.28, 3.18, 13.233], [3.251, 3.177, 13.227], [3.876, 4.771, 12.26], [0.663, 4.772, 12.257], [1.279, 1.591, 16.068], [3.25, 1.59, 16.063], [3.871, 3.18, 15.089], [0.66, 3.182, 15.094], [1.279, 0.001, 18.903], [3.249, 6.364, 18.895], [3.87, 1.591, 17.924], [0.66, 1.592, 17.929], [1.276, 4.771, 21.737], [3.249, 4.776, 21.733], [3.868, 6.366, 20.756], [0.66, 0.003, 20.766], [6.457, -0.006, 13.23], [8.431, 6.36, 13.225], [9.047, 1.587, 12.252], [5.846, 1.589, 12.249], [6.46, 4.773, 16.067], [8.431, 4.772, 16.061], [9.05, 6.362, 15.087], [5.842, 0.0, 15.094], [6.459, 3.184, 18.905], [8.43, 3.182, 18.895], [9.051, 4.773, 17.923], [5.841, 4.774, 17.929], [6.457, 1.59, 21.743], [8.431, 1.594, 21.733], [9.048, 3.184, 20.757], [5.842, 3.185, 20.769], [6.457, 3.184, 13.231], [8.431, 3.181, 13.224], [9.053, 4.771, 12.247], [5.849, 4.77, 12.246], [6.461, 1.591, 16.067], [8.432, 1.59, 16.061], [9.05, 3.181, 15.087], [5.841, 3.181, 15.094], [6.461, 0.002, 18.902], [8.432, 6.364, 18.898], [9.051, 1.591, 17.923], [5.842, 1.593, 17.929], [6.457, 4.783, 21.74], [8.431, 4.775, 21.734], [9.05, 6.366, 20.761], [5.838, 0.004, 20.762]]}, "run_times": ["r²SCAN+rVV10 relaxation of a strained layer in VASP, 2 runs (4 to 32 atoms): 139 to 1,866 s each on 16 vCPUs (AMD EPYC, Intel Xeon).", "r²SCAN and HSE06 levels of a strained layer in VASP, 2 runs (4 to 32 atoms): 332 to 2,893 s each on 16 vCPUs (AMD EPYC, Intel Xeon).", "r²SCAN levels of a strained layer, without and with spin–orbit coupling, in VASP, 2 runs (4 to 32 atoms): 54 to 782 s each on 16 vCPUs (AMD EPYC, Intel Xeon).", "r²SCAN relaxation of the superlattice in VASP (128 atoms): 2,007 s on 60 vCPUs (Intel Xeon)."]}